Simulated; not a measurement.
{"formula": "Sr2AuZn3Ge4", "space_group": "P-4m2", "property": "electric field gradients and quadrupole couplings", "method": {"name": "r²SCAN", "program": "dft", "known_error": "These runs use's own PAW data, which differ from the ground state's."}, "notes": ["The gradients are for atoms at rest. Vzz is the tensor's principal value of largest size. A coupling is the size of eQVzz/h, for the isotope's tabulated quadrupole moment Q (Stone, IAEA, INDC(NDS)-0833, 2021). A site's number counts its element's sites in the structure's order.", "Spin–orbit coupling is left out, which can move the gradients at and beside Au. In our tests it moved some heavy elements' by next to nothing, and Bi's in Bi₂Se₃ by over half."], "caution": "Some of these results are doubtful; see the notes after them.", "structure": {"cell": {"a": 4.389, "c": 10.64}, "sites": [["Sr", "2g", 0, 0.5, 0.2492], ["Au", "1a", 0, 0, 0], ["Zn", "1b", 0.5, 0.5, 0], ["Zn", "2g", 0, 0.5, 0.6314], ["Ge", "1c", 0.5, 0.5, 0.5], ["Ge", "1d", 0, 0, 0.5], ["Ge", "2g", 0, 0.5, 0.8646]], "relaxed_in": "r²SCAN", "starting_structure": "a calculated one from the Alexandria database"}, "values": {"sites": {"Sr": {"Vzz_1e21_V_per_m2": 0.97, "asymmetry": 0.77, "isotope": "87Sr", "quadrupole_coupling_size_MHz": 7.16, "highest_NQR_line_MHz": 1.13}, "Au": {"Vzz_1e21_V_per_m2": -7.03, "asymmetry": 0.0, "Vzz_axis": "along c", "isotope": "197Au", "quadrupole_coupling_size_MHz": 93.0, "highest_NQR_line_MHz": 46.5}, "Zn1": {"Vzz_1e21_V_per_m2": -2.38, "asymmetry": 0.0, "isotope": "67Zn", "quadrupole_coupling_size_MHz": 7.02, "highest_NQR_line_MHz": 2.11}, "Zn2": {"Vzz_1e21_V_per_m2": -2.71, "asymmetry": 0.03, "isotope": "67Zn", "quadrupole_coupling_size_MHz": 7.98, "highest_NQR_line_MHz": 2.39}, "Ge1": {"Vzz_1e21_V_per_m2": -13.5, "asymmetry": 0.0, "isotope": "73Ge", "quadrupole_coupling_size_MHz": 63.8, "highest_NQR_line_MHz": 10.6}, "Ge2": {"Vzz_1e21_V_per_m2": -13.3, "asymmetry": 0.0, "isotope": "73Ge", "quadrupole_coupling_size_MHz": 62.8, "highest_NQR_line_MHz": 10.5}, "Ge3": {"Vzz_1e21_V_per_m2": 2.2, "asymmetry": 0.26, "isotope": "73Ge", "quadrupole_coupling_size_MHz": 10.4, "highest_NQR_line_MHz": 1.73}}}, "ground_state": {"method": "r²SCAN", "program": "dft", "energy_above_hull_meV_per_atom": 33, "magnetic_order": "none"}, "notes_on_the_results": {"notes": ["By Löwdin's projections in the DFT code, Au's d orbitals hold 9.62 electrons, and dxy + dx²−y² − (dxz + dyz)/2 − dz² is +0.04, with z along the axis of Vzz. These counts move charge from anions to cations, so they compare only between sites with like neighbours, and to about 0.03 electron. A positive imbalance makes Vzz more positive, but uneven p orbitals, which aren't counted, often outweigh it.", "The gradient at Au is less sure than the known error says. Those of linear gold(I) were 11 to 38% too small, and those of square-planar gold(III) up to 1.9 mm/s off, most of all where the measured one is near zero.", "At Sr, Zn1, Zn2, Ge1, Ge2 and Ge3, a coarser mesh of k-points may change the gradient by up to a quarter, or by 0.04 × 10²¹ V/m² where it is small."]}, "run_times": {"this_property": ["r²SCAN single point with electric field gradients (10 atoms, 1,960 k-points): 2.0 min on 4 vCPUs (Intel Xeon).", "r²SCAN single point with electric field gradients on a coarser k-mesh as a check (10 atoms, 968 k-points): 44 s on 4 vCPUs (Intel Xeon).", "r²SCAN single point (10 atoms, 432 k-points): 30 s on 4 vCPUs (AMD EPYC).", "Together these used 13 vCPU-minutes."]}}